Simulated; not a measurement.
{"formula": "GaAl4P5", "space_group": "Imm2", "property": "point defect", "of": {"defect": "P on Ga's site"}, "method": {"name": "r²SCAN supercell at one k-point, searched from several starting structures in PBEsol, corrected for its size, and set against HSE06's band edges", "program": "VASP 6.6.1, with our DFT code for the band edges and the permittivity, and pydefect 0.10.1 for the correction", "known_error": "This sort of defect wasn't checked systematically, but donors' levels deeper than 0.1 eV were 0.4 eV from measured ones on average, and anion vacancies' 0.6 eV; formation energies were 0.5 eV off for Schottky and Frenkel pairs, nearly all in halides, and a like calculation of neutral oxygen vacancies was 0.8 eV off."}, "notes": ["The remaining notes are on the crystal's structure and ground state.", "The gap in r²SCAN is typically 20 to 30% too narrow, by our tests."], "caution": "Some of these results are doubtful; see the notes after them.", "values": {"host_band_gap_eV": 2.27, "stable_charges": [2, 1, 0, -1], "transition_levels": [{"charges": "+2/+1", "above_valence_band_eV": 1.24, "below_conduction_band_eV": 1.03}, {"charges": "+1/0", "above_valence_band_eV": 1.5, "below_conduction_band_eV": 0.78}, {"charges": "0/-1", "above_valence_band_eV": 2.24, "below_conduction_band_eV": 0.03}], "formation_energy_with_fermi_level_at_valence_band_top_eV": {"+2": -0.77, "+1": 0.47, "0": 1.96, "-1": 4.21, "-2": 7.0}, "formation_energy_with_fermi_level_in_mid_gap_eV": 1.5, "growth_for_these_energies": {"favours_the_defect": "most", "chemical_potentials_from_elements_at_0_K_eV": {"P": 0.0, "Ga": -1.05}, "in_equilibrium_with": ["elemental P", "solid AlP from the Materials Project"]}, "opposite_growth": {"chemical_potentials_from_elements_at_0_K_eV": {"P": -1.05, "Ga": 0.0}, "in_equilibrium_with": ["elemental Ga", "solid AlP from the Materials Project"], "adds_to_formation_energy_eV": 2.1}, "unpaired_electrons": {"+2": 0, "+1": 1, "0": 0, "-1": 1}, "capture_of_a_carrier": {"charge_before": 1, "captures": "hole", "zero_phonon_line_eV": 1.24, "relaxation_energy_eV": 0.24, "mean_phonon_energy_meV": 41, "huang_rhys_factor": 5.8, "classical_barrier_to_nonradiative_capture_eV": 1.06, "emission_peak_if_radiative_eV": 1.0, "emission_width_at_300_K_eV": 0.29}}, "structure": {"cell": {"a": 3.873, "b": 19.354, "c": 5.471}, "sites": [["Ga", "2a", 0, 0, 0], ["Al", "4d", 0, 0.1998, 0.0002], ["Al", "4d", 0, 0.4002, 0], ["P", "2b", 0, 0.5, 0.7497], ["P", "4d", 0, 0.0999, 0.7497], ["P", "4d", 0, 0.3, 0.7502]], "relaxed_in": "r²SCAN", "starting_structure": "a guess, made by putting other elements into another crystal's structure, and relaxing or resizing it with learned potentials"}, "ground_state": {"method": "r²SCAN", "program": "our DFT code", "energy_above_hull_meV_per_atom": 2, "magnetic_order": "none"}, "notes_on_the_results": {"notes": ["Charges from +2 to −2 were calculated, in a supercell of 50 atoms whose images lie 9.5 Å apart. There, at one mean-value k-point, away from Γ, VASP relaxed 16 defect structures with PBEsol, and then, with r²SCAN, the best at each charge that the defect held. A relaxation stops, often at its first step in the second functional, once it is predicted to gain under 4 meV more in the first or 8 meV in the second, and that gain is counted. One that runs out of steps may have up to 50 meV left. The size correction (after Kumagai and Oba) uses a static permittivity of 9.9.", "Aligned by the mean electrostatic potential, HSE06's valence-band top lies 0.31 eV below r²SCAN's, and its conduction-band bottom 0.05 eV above r²SCAN's, whose gap is 1.91 eV with the supercell's settings. Unless it is said below, a deep level stays put while those edges move, so its depth changes by that edge's shift.", "At a charge of +2, it has 4 P at 2.24 Å, where Ga had 4 P at 2.37 Å. At a charge of +1, with one unpaired electron and 83% of the atoms' spin on five P, it has 4 P at 2.30 to 2.33 Å, where Ga had 4 P at 2.37 Å. At a charge of 0, it has 3 P at 2.23 Å, where Ga had 4 P at 2.37 Å (of which 1 P is now 3.52 Å away), and lies 1.2 Å off the site. At a charge of −1, with one unpaired electron and 71% of the atoms' spin on three P, it has 3 P at 2.28 to 2.33 Å, where Ga had 4 P at 2.37 Å (of which 1 P is now 3.30 Å away), and lies 1.0 Å off the site.", "These energies put the crystal 2 meV per atom above its competing phases of other formulas, which is within the functional's error, so it is taken as level with them, which narrows the chemical potentials' range or fixes them.", "At a charge of +1 the defect can capture a hole from the valence-band top, which frees 1.24 eV. The atoms then move, by 1.3 amu^½ Å in mass-weighted distance, and give 0.24 eV to phonons, so the emission peaks at 1.00 eV. Of that relaxation, 0.05 eV is the correction for the cell's size, mostly for the ions' polarisation beyond it. The motion and its forces are only those within the cell. By the forces that set off that motion, the phonons' mean energy is 41 meV, and so the Huang–Rhys factor is 5.8. That makes the band 0.23 eV wide at half its height in the cold, and 0.29 eV at 300 K. The two states' parabolas cross 1.1 eV up, which is the classical barrier to capture without light. Any error in HSE06's gap passes into these energies. Stiff modes rule the phonons' mean energy, so the Huang–Rhys factor is a lower bound. In our tests in GaN, this method's emission peaks were 0.15 to 0.9 eV too low.", "With the Fermi level less than 0.39 eV above the valence-band top its energy is below zero, so it would form until it had pushed the Fermi level back.", "At a charge of −2, where it isn't stable, the last carriers may be the band's own, which only so small a cell holds near the defect. The level (0/−1) lies inside r²SCAN's own conduction band, and would leave the gap if it moved with that edge to HSE06's. The level (0/−1) lies so near the conduction-band bottom that the charge −1 may not be stable. Only the nearest neighbours are listed, so longer bonds may be left out."]}, "run_times": {"this_property": ["Our DFT code, r²SCAN single point (10 atoms, 48 k-points): 7 s on 4 vCPUs (AMD EPYC).", "Our DFT code, HSE06 single point with band energies (10 atoms, 64 k-points, bands at 2 k-points): 63 s on 16 vCPUs (AMD EPYC).", "Our DFT code, r²SCAN single point with band energies (10 atoms, 144 k-points, bands at 4 k-points): 11 s on 4 vCPUs (AMD EPYC).", "Our DFT code, r²SCAN DFPT Γ-point phonons, permittivity and Born charges with their ground state (10 atoms, 80 k-points, further k-points of its own for the field's response): 35 s on 16 vCPUs (AMD EPYC).", "pydefect, finite-size charge corrections, 18 runs: 2 s each on 4 vCPUs (Intel Xeon), summing to 36 s.", "Its runs, timed or not, include those on the perfect crystal, and any on an element, but not those behind its hull of competing phases."]}}